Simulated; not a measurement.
{"formula": "Pd5AuIn6", "space_group": "Cmmm", "property": "optical response and colour of a metal", "method": {"name": "r²SCAN", "program": "dft", "known_error": "In our tests on 21 metals, its reflectance near 633 nm missed the measured one by 4 percentage points in the median, but by 19 to 28 in copper, TiN and AuAl₂, and in an earlier test by 38 in VN."}, "notes": ["The spectrum is that of independent particles, without local fields or spin–orbit coupling. The free electrons' damping isn't calculated, but taken as 0.1 eV. The transitions between bands are smeared by 0.1 eV, and their lifetimes, which would smooth peaks and dips, are left out.", "A reflectance is a flat surface's at normal incidence, and the colour is that of its mirror reflection in daylight. They and ε are means over polarisations. The film is free-standing and has that mean ε, and the sunlight is AM1.5G. The sphere is far smaller than the wavelength, and a value for a range is a mean over photon energy.", "The lowest plasmon is taken as the first energy at which ε₁ rises through zero with an ε₂ under 2, or under 5 if that zero is sharp. The strongest peak of energy loss can lie far higher. Over 8 eV ε₁ often grazes zero, so the plasmon can be many eV wide, and another zero could have counted. Its energy hasn't been tested against measurement."], "structure": {"cell": {"a": 4.655, "b": 14.052, "c": 6.541}, "sites": [["Pd", "2a", 0, 0, 0], ["Pd", "4i", 0, 0.3397, 0], ["Pd", "4j", 0, 0.3298, 0.5], ["Au", "2d", 0, 0, 0.5], ["In", "4l", 0, 0.5, 0.2484], ["In", "8n", 0, 0.1699, 0.2449]], "relaxed_in": "r²SCAN", "starting_structure": "a calculated one from the Alexandria database"}, "values": {"unscreened_plasma_energy_of_free_electrons_eV": 7.06, "least_unscreened_plasma_energy_over_polarisations_eV": 6.72, "polarisation_of_plasmon_and_onset": "along a", "lowest_plasmon_eV": 11.36, "interband_onset_eV": null, "reflectance_percent": {"450 nm": 52, "550 nm": 56, "633 nm": 59, "650 nm": 60}, "permittivity_at_633_nm": {"ε1": -6.3, "ε2": 12}, "interband_ε2": {"0.5 eV": 35, "0.75 eV": 13, "1 eV": 8.3, "1.25 eV": 7.9, "1.5 eV": 8.7, "2 eV": 12, "3 eV": 8.6, "5 eV": 7.5}, "plasmonic_quality_−ε1/ε2_at_633_nm": 0.51, "colour_CIELAB": {"L*": 80, "a*": 0, "b*": 4, "C*": 4}, "sunlight_absorbed_by_an_opaque_piece_percent": 30, "daylight_through_a_10_nm_film_percent": 33, "width_of_hyperbolic_range_eV": 0.0, "absorption_of_a_small_sphere_in_water_um2_per_um3": {"400 to 700 nm": 24, "700 to 1350 nm": 5.1}, "mean_interband_ε2_from_800_to_2500_nm": 12}, "ground_state": {"method": "r²SCAN", "program": "dft", "energy_above_hull_meV_per_atom": 37, "magnetic_order": "none"}, "notes_on_the_results": {"notes": ["The free electrons' plasma energy is 7.06 eV (7.5 along a, 6.7 along b and 6.9 along c). The plasmon is given for light polarised along a, where the crystal conducts best. That polarisation's ε₁ first rises through zero at 3.84 eV, but with an ε₂ of 6.9 that is too damped to count as a plasmon. The lowest zero that is sharp, or has little loss, is the plasmon at 11.36 eV.", "Up to 8 eV, the mean ε₂ of the transitions between bands has a local peak of 12 at 2.1 eV. For light polarised along a, the ε₂ of the transitions between bands is already over 1 at 0.3 eV, the lowest energy that is looked at, so no onset is given. A clear window, in which it stays under 1 just above the plasmon, is looked for only where the plasmon lies under 5 eV.", "The absorption of a small sphere of it in water has no strong, clear peak between 0.5 and 5 eV, but rises to 60 μm² per μm³ by 5 eV. The sphere's plasmon needs ε₁ near −3.5 and a small ε₂.", "From 5.07 eV to 5.46 eV, ε₁ is negative for one polarisation and positive for another, and that is the widest of several such stretches. But to count as hyperbolic it has to be larger in size than ε₂ in both, and no such range is 0.05 eV wide. Within that stretch it comes nearest at 5.28 eV, where ε is −0.47 + 6.9i along a, −0.54 + 7.2i along b and 0.18 + 7.3i along c.", "The remaining notes are on the crystal's structure and ground state.", "The crystal's relaxation began in space group P2/m with 12 atoms in the primitive cell, and ended within 0.03 Å of the higher symmetry of space group Cmmm."]}, "run_times": {"this_property": ["r²SCAN single point with independent-particle optics (12 atoms, 300 k-points, 75-point k-mesh for the optics, 184 bands, k·p interpolation between the k-points): 74 s on 16 vCPUs (AMD EPYC)."]}}